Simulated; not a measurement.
{"formula": "Cd2ZnO3", "space_group": "Imm2", "property": "point defect", "of": {"defect": "F on O's site", "site": ["O", "4d", 0, 0.1548, 0.7773]}, "method": {"name": "HSE06 supercell at one k-point, with the atoms held where r²SCAN left them after a search in PBEsol, and corrected for its size", "program": "VASP 6.6.1, with our DFT code for the band gap and the permittivities, and pydefect 0.10.1 for the correction"}, "notes": ["A shallow level's depth isn't the hybrid's own, since the model takes its mass and permittivity from the study in r²SCAN.", "The remaining notes are on the crystal's structure and ground state.", "The gap of an oxide of Zn, Cd, In or tetravalent Sn in r²SCAN is often half the real one."], "caution": "Some of these results are doubtful; see the notes after them.", "structure": {"cell": {"a": 3.42, "b": 10.414, "c": 4.924}, "sites": [["Cd", "4d", 0, 0.3369, 0], ["Zn", "2a", 0, 0, 0.0044], ["O", "2b", 0, 0.5, 0.7157], ["O", "4d", 0, 0.1548, 0.7773]], "relaxed_in": "r²SCAN", "starting_structure": "a calculated one from the Alexandria database"}, "values": {"host_band_gap_eV": 1.26, "stable_charges": [1, 0], "further_charges_may_be_stable": true, "transition_levels": [{"charges": "+1/0", "above_valence_band_eV": 1.25, "below_conduction_band_eV": 0.01, "kind": "shallow donor"}]}, "ground_state": {"method": "r²SCAN", "program": "our DFT code", "energy_above_hull_meV_per_atom": 77, "magnetic_order": "none"}, "notes_on_the_results": {"notes": ["Charges from +1 to −1 were calculated, in a supercell of 54 atoms whose images lie 10.3 Å apart. There, at one mean-value k-point, away from Γ, VASP relaxed eleven defect structures with PBEsol, and then, with r²SCAN, the best at each charge that the defect held. A relaxation stops, often at its first step in the second functional, once it is predicted to gain under 4 meV more in the first or 8 meV in the second, and that gain is counted. One that runs out of steps may have up to 50 meV left. The size correction (after Kumagai and Oba) uses a static permittivity of 11.1 to 11.8 by axis, from our DFT code's perturbation theory with r²SCAN. That functional gives this crystal a direct gap of only 0.23 eV, so the permittivity is a rough one, from a coarse k-mesh that avoids the points of high symmetry. Of two sites it is on the one that is lowest at a charge of +1, by 0.06 eV in PBEsol. Its other charges were started only there, and on another site its levels may differ.", "VASP then ran HSE06 on two of the defect's structures and on the perfect cell, with the atoms held. Those are the states that were stable in r²SCAN or might become so, and the hybrid hasn't tested any other charge. The valence-band top is the perfect cell's highest level, moved by r²SCAN's step from its k-point to the true top, and the gap of 1.3 eV is HSE06's by our DFT code.", "As the Fermi level rises through the gap, the defect's charge goes from +1 to 0. (+1/0) is shallow: no deeper state of its electron was found, and a hydrogen-like model with a calculated band mass of 0.1 free-electron masses binds it by roughly 0.011 eV. No negative state was found to be stable in the gap.", "Counting from the valence-band top, the study from r²SCAN's energies, in the same gap, has (+1/0) shallow, about 0.011 eV from the conduction-band bottom by a hydrogen-like model.", "At a charge of +1, it has 1 Zn at 2.12 Å and 3 Cd at 2.36 Å, where O had 1 Zn at 1.96 Å and 3 Cd at 2.19 Å.", "In HSE06 some of the charge is in a band at a charge of 0, so that state is left out.", "At a charge of −1 the extra electrons spread widely from each of the search's usual starting structures that settled in PBEsol, whose conduction band lies too low. So four distorted starting structures were relaxed again at a k-point where that band lies 0.87 eV higher. None gave a settled structure with those electrons localised in the gap. A DX centre isn't ruled out.", "These further numbers aren't settled. A state at a charge of 0 isn't counted, since some of the charge is in a band. If it is counted, then by HSE06's own states, at +1 and 0, (+1/0) lies 0.71 eV inside the conduction band. The energy of so spread an electron depends on the cell. At its one k-point, the perfect crystal's lowest empty level lies 1.12 eV above the conduction-band bottom, and the electron gains up to 0.17 eV by exchange with itself.", "With so narrow a gap in r²SCAN the bands are far from parabolic, so the band mass is rough, and so is a shallow level's depth. Only the nearest neighbours are listed, so longer bonds may be left out."], "on_the_method": {"known_error": "Twenty donors' levels were 0.13 eV from measured ones on average, but the eight deeper than 0.1 eV were 0.3 off and the worst 1.2."}}, "run_times": {"this_property": ["Our DFT code, r²SCAN single point (6 atoms, 120 k-points): 5 s on 4 vCPUs (Intel Xeon 6975P-C).", "Our DFT code, HSE06 single point (6 atoms, 243 k-points): 35 s on 16 vCPUs (AMD EPYC).", "Our DFT code, r²SCAN single point with band energies (6 atoms, 243 k-points, bands at 4 k-points): 11 s on 4 vCPUs (Intel Xeon 6975P-C).", "Our DFT code, r²SCAN DFPT permittivity and Born charges with their ground state (6 atoms, 135 k-points): 6.2 min on 4 vCPUs (AMD EPYC 7R32).", "Our DFT code, r²SCAN DFPT Γ-point phonons with their ground state (6 atoms, 135 k-points): 12 min on 4 vCPUs (Intel Xeon 6975P-C).", "pydefect, finite-size charge corrections, 11 runs: 2 to 3 s each on 4 vCPUs, summing to 30 s.", "Its runs, timed or not, include those on the perfect crystal, and the semilocal search for the defect's structures."]}}